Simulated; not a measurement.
{"formula": "Bi3Zn2Ta3O14", "space_group": "R-3m", "property": "refractive index and optical absorption", "method": {"name": "r²SCAN with spin–orbit coupling, by independent particles, with the shift that would give HSE06's gap without the coupling, and without excitons, local fields or phonons", "program": "dft", "known_error": "In our tests it missed 15 measured gaps of compounds of Tl, Pb or Bi by 0.4 eV on average, mostly too low, and eight refractive indices were 4% too high."}, "notes": ["Each transition is smeared by 0.1 eV, which limits how well an onset is placed.", "The onsets share the error of HSE06's gap. In our tests on 25 oxides of early transition metals to which it gave 2 to 4 eV, HSE06 missed the measured gap, mostly an edge of absorption, by 0.4 eV on average, and was usually too wide.", "The remaining notes are on the crystal's structure and ground state.", "With spin–orbit coupling a gap in r²SCAN is usually too narrow, so it needn't be nearer the real one than the gap without."], "structure": {"cell": {"a": 7.488, "c": 17.458}, "sites": [["Bi", "9d", 0.5, 0, 0.5], ["Zn", "3a", 0, 0, 0], ["Zn", "3b", 0, 0, 0.5], ["Ta", "9e", 0.5, 0, 0], ["O", "6c", 0, 0, 0.1066], ["O", "18h", 0.1275, 0.8725, 0.6837], ["O", "18h", 0.1476, 0.8524, 0.4451]], "relaxed_in": "r²SCAN", "starting_structure": "a calculated one from the Materials Project"}, "values": {"refractive_index_at_long_wavelengths": 2.41, "electronic_permittivity": 5.82, "refractive_index_at_589_nm": 2.54, "refractive_index_at_589_nm_by_polarisation": {"across c": 2.5, "along c": 2.61}, "birefringence_at_long_wavelengths": 0.084, "birefringence_at_589_nm": 0.109, "abbe_number": 14, "onset_of_direct_absorption_at_1_per_μm_eV": 3.28, "onset_above_band_gap_eV": 0.25, "onset_of_direct_absorption_at_10_per_μm_eV": 3.69, "direct_absorption_at_589_nm_per_μm": 0, "efficiency_of_an_ideal_solar_cell_0.5_μm_thick_by_direct_absorption_percent": 2.4}, "ground_state": {"method": "r²SCAN", "program": "dft", "energy_above_hull_meV_per_atom": 64, "magnetic_order": "none"}, "notes_on_the_results": {"notes": ["Every transition is moved up by 0.75 eV, which without the coupling would make the least direct gap 3.65 eV, as in HSE06. The coupling narrows r²SCAN's least direct gap by 0.61 eV, to 2.28 eV, which the shift makes 3.03 eV. It narrows r²SCAN's band gap by 0.61 eV, and the same change turns the 3.65 eV in HSE06 into 3.03 eV.", "Some polarisation reaches 1 per μm at 3.21 eV, and at 3.37 eV all of them do, a spread of 0.16 eV. By axis, it is first reached at 3.37 eV across c and 3.21 eV along c.", "Up to 10 eV, the mean ε₂, smoothed by 0.1 eV, has peaks of 5.5 at 4.3 eV and 8.1 at 5.9 eV.", "Sunlight (AM1.5G) offers 1.7 mA/cm² above the band gap of 3.03 eV, of which a film 500 nm thick on a mirror, with no reflection at its front, absorbs 1.0. With only the radiative loss of a perfect absorber with that gap, a film's efficiency would be 2.4%.", "Without the coupling, by the same functional and shift, absorption would reach 1 per μm at 3.90 eV, which is 0.25 eV above its band gap of 3.65 eV; the spread between polarisations would be 0.18 eV; the index at 589 nm would be 2.45; the Abbe number would be 19.3; a film's efficiency would be 0.2%.", "The remaining notes are on the crystal's structure and ground state.", "Without spin–orbit coupling, a wide gap in r²SCAN of an oxide of Bi is typically within about 10% of the measured edge of absorption."]}, "run_times": {"this_property": ["r²SCAN single point (22 atoms, 50 k-points): 10 s on 4 vCPUs (AMD EPYC).", "HSE06 single point with band energies (22 atoms, 50 k-points, bands at 2 k-points): 34 s on 16 vCPUs (AMD EPYC).", "r²SCAN+SOC single point with band energies (22 atoms, 50 k-points, with a search for the band edges over many further k-points): 17 s on 16 vCPUs (AMD EPYC).", "r²SCAN+SOC single point with independent-particle optics (22 atoms, 50 k-points, 3,200-point k-mesh for the optics, 348 bands): 13 min on 16 vCPUs (AMD EPYC).", "r²SCAN single point with independent-particle optics (22 atoms, 50 k-points, 3,200-point k-mesh for the optics, 174 bands): 77 s on 16 vCPUs (AMD EPYC).", "r²SCAN single point with independent-particle optics (22 atoms, 4×4×4 k-mesh, 174 bands, k·p interpolation between the k-points): 1.7 min on 4 vCPUs (AMD EPYC).", "Together these used 4.3 vCPU-hours."]}}